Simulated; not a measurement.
{"formula": "K2Al2Sb3", "space_group": "P2_1/c", "property": "refractive index and optical absorption", "method": {"name": "r²SCAN+rVV10 by independent particles, moved to HSE06's gap, without excitons, local fields, phonons or spin–orbit coupling", "program": "dft", "known_error": "In our tests on 54 crystals with direct gaps over 1.2 eV, it missed the refractive index measured below the gap by 3% on average, while Abbe numbers were about a quarter too high, and absorption near the edge was often only half the measured."}, "notes": ["Local fields, which are strong in a molecule or a molecular ion, would lower the index most along its bonds, and can halve the birefringence. If p, d or f levels of Sb form a band edge, spin–orbit coupling mixes them, which can brighten a weak or forbidden transition, though not one that parity forbids.", "The onsets share the error of HSE06's gap. In our tests on 150 semiconductors to which it gave 1 to 4 eV, HSE06 missed the measured gap by 0.3 eV on average, and was up to about 1 eV too narrow in ionic ones.", "Coordinates of k are in the reciprocal axes of the conventional cell.", "The remaining notes are on the crystal's structure and ground state.", "Without spin–orbit coupling, a narrow gap in r²SCAN+rVV10 of a compound of Sb, Te, Hg or Tl can be too wide as well as too narrow."], "caution": "Some of these results are doubtful; see the notes after them.", "values": {"refractive_index_at_long_wavelengths": 2.93, "electronic_permittivity": 8.57, "refractive_index_at_589_nm": 3.45, "refractive_index_at_589_nm_by_polarisation": {"along c": 3.12, "along a": 3.5, "along b": 3.71}, "birefringence_at_long_wavelengths": 0.327, "birefringence_at_589_nm": 0.592, "abbe_number": null, "onset_of_direct_absorption_at_1_per_μm_eV": 1.76, "onset_above_band_gap_eV": 0.32, "onset_of_direct_absorption_at_10_per_μm_eV": 2.5, "direct_absorption_at_589_nm_per_μm": 2.9, "efficiency_of_an_ideal_solar_cell_0.5_μm_thick_by_direct_absorption_percent": 21.0}, "structure": {"cell": {"a": 14.762, "b": 7.232, "c": 16.541, "beta": 90.58}, "sites": [["K", "4e", 0.0574, 0.0534, 0.1017], ["K", "4e", 0.1504, 0.5449, 0.019], ["K", "4e", 0.3598, 0.0293, 0.0084], ["K", "4e", 0.4253, 0.5336, 0.1086], ["Al", "4e", 0.0946, 0.738, 0.2618], ["Al", "4e", 0.187, 0.2184, 0.328], ["Al", "4e", 0.3157, 0.7344, 0.3225], ["Al", "4e", 0.4057, 0.2118, 0.2695], ["Sb", "4e", 0.0246, 0.0428, 0.3334], ["Sb", "4e", 0.1712, 0.5572, 0.3891], ["Sb", "4e", 0.2473, 0.6748, 0.6749], ["Sb", "4e", 0.2527, 0.2242, 0.1776], ["Sb", "4e", 0.3358, 0.0514, 0.4026], ["Sb", "4e", 0.4718, 0.5375, 0.3246]], "relaxed_in": "r²SCAN+rVV10", "starting_structure": "a measured one from the Crystallography Open Database"}, "ground_state": {"method": "r²SCAN+rVV10", "program": "dft", "energy_above_hull_meV_per_atom": 0, "magnetic_order": "none"}, "notes_on_the_results": {"notes": ["Every transition is moved up by 0.31 eV, which makes the least direct gap 1.71 eV, as in HSE06. The band gap in HSE06 is 1.44 eV, and without phonons nothing is absorbed between the two.", "The transition across r²SCAN+rVV10's least direct gap, at a point near k = (0, 0.48, 0.08), is weak: its Kane energy 2|p|²/m is 0.45 eV, as a mean over polarisations. Several states lie at each end, and the Kane energy is summed over those at one end. The first transition at that point whose mean Kane energy is 1 eV or more lies 0.66 eV higher.", "The polarisations' onsets lie close together: their spread, from where one reaches 1 per μm to where all do, is 0.08 eV.", "Up to 9 eV, the mean ε₂, smoothed by 0.1 eV, has a peak of 16 at 3.6 eV.", "Light of 589 nm lies above the direct gap, so the index there is the real part of a complex one, which we haven't tested and which can change fast with the wavelength. The mean index rises by 0.5007 from 656 to 486 nm, for an Abbe number of 4.9, which doesn't count, since the crystal absorbs at or near those wavelengths.", "Sunlight (AM1.5G) offers 31.2 mA/cm² above the band gap of 1.44 eV, of which a film 500 nm thick on a mirror, with no reflection at its front, absorbs 20.1 by direct transitions. With only the radiative loss of a perfect absorber with that gap, a film's efficiency would be 21.0%.", "Spin–orbit coupling, which is left out, narrows the least direct gap by 0.14 eV, and may move the onsets by as much."]}, "run_times": {"this_property": ["HSE06 single point with band energies (56 atoms, 4 k-points, bands at 2 k-points): 43 s on 32 vCPUs (AMD EPYC).", "r²SCAN+rVV10 single point with independent-particle optics (56 atoms, 12 k-points, 6-point k-mesh for the optics, 580 bands, k·p interpolation between the k-points): 79 s on 16 vCPUs (AMD EPYC).", "r²SCAN+rVV10 single point with independent-particle optics (56 atoms, 12 k-points, 1 k-point for the optics, 89 empty bands): 43 s on 16 vCPUs (AMD EPYC).", "Together these used 55 vCPU-minutes."]}}